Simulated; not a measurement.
{"formula": "CaRu2B2", "space_group": "C2/c", "property": "Mössbauer parameters", "of": {"nucleus": "99Ru"}, "method": {"name": "r²SCAN", "program": "dft", "known_error": "In our tests its isomer shifts missed 11 measured ones by 0.06 mm/s on average, of a range of 1.9."}, "notes": ["The parameters are for atoms at rest. Velocities are for the γ ray of 89.4 keV. The coupling is eQVzz, for the excited level's tabulated quadrupole moment Q of +231 mb (Stone, IAEA, INDC(NDS)-0833, 2021).", "The isomer shift is against Ru metal, from the density at the nucleus by a straight line that is fitted to the measured shifts of 11 sites. Four of those are complex ions, which we calculated in salts of our own choice. We haven't compared this nucleus's calculated couplings with measured ones."], "caution": "The crystal's structure or ground state is in some doubt; see the notes after the results.", "values": {"sites": {"Ru": {"isomer_shift_mm_per_s": -0.14, "quadrupole_coupling_mm_per_s": -0.7, "Vzz_1e21_V_per_m2": -9.06, "asymmetry": 0.67, "Vzz_axis": "at 74° to its shortest bond (to B)"}}}, "structure": {"cell": {"a": 5.873, "b": 9.815, "c": 5.697, "beta": 120.96}, "sites": [["Ca", "4e", 0, 0.1044, 0.25], ["Ru", "8f", 0.1087, 0.3598, 0.028], ["B", "4e", 0, 0.4851, 0.25], ["B", "4e", 0, 0.8172, 0.25]], "relaxed_in": "r²SCAN", "starting_structure": "a calculated one from the Alexandria database"}, "ground_state": {"method": "r²SCAN", "program": "dft", "energy_above_hull_meV_per_atom": 10, "magnetic_order": "none"}, "notes_on_the_results": {"notes": ["By Löwdin's projections, Ru's d orbitals hold 7.32 electrons, and dxy + dx²−y² − (dxz + dyz)/2 − dz² is +0.16, with z along the axis of Vzz. These counts move charge from anions to cations, so they compare only between sites with like neighbours, and to about 0.03 electron. A positive imbalance makes Vzz more positive, but uneven p orbitals, which aren't counted, often outweigh it.", "The remaining notes are on the crystal's structure and ground state.", "The crystal lies 10 meV per atom above another structure of this formula, one from Alexandria in space group I4/mmm."]}, "run_times": {"this_property": ["r²SCAN single point with electric field gradients, 2 runs (10 atoms): 13 s (1,215 k-points) and 26 s (2,940 k-points) on 16 vCPUs (AMD EPYC).", "r²SCAN single point (10 atoms, 675 k-points): 14 s on 16 vCPUs (AMD EPYC).", "Together these used 14 vCPU-minutes."]}}